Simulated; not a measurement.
{"material": "HfIr₃ on Ge(001)", "family": "metallic compounds on silicon and germanium", "design": {"semiconductor": "Ge", "face": "(001)", "contact": "HfIr3"}, "name": "HfIr₃ on Ge(001)", "semiconductor": "Ge", "semiconductor_face": "(001)", "contact": "HfIr3", "contact_structure": "relaxed from COD 1522740", "contact_space_group": "Pm-3m", "spin": "none, so any magnetic order is left out", "terminating_element": null, "segregated_element": null, "method": "Periodic cells of alternating semiconductor and contact, each with two interfaces and its own orientation of the contact, which takes the strain. The learned potential PET-MAD chose each cell's endings and arrangement. Our DFT code then relaxed all but the semiconductor's middle in r²SCAN (PAW, 480 eV). A barrier joins r²SCAN's Fermi level to the bulk's HSE06 band edges through the electrostatic potential in that middle, with spin–orbit coupling in the valence edge. It and the interface energy are means of the cell's two interfaces. The interface energy is against the bulk semiconductor and the strained contact, whose strain energy is the learned potential's, at the chemical potentials given, which are in the middle of any range that is left free, and against the pure element for any added atoms. That with no reservoir has each cell at the potentials that favour it least, of those that the two crystals allow. A relaxation has settled once its forces are under 0.12 eV/Å and the next step promises under 0.03 eV, or once they are under 0.35 eV/Å and two steps have gained under 0.03 eV.", "check_against_measurements": {"summary": "This method failed its comparison with measurements on such contacts. Against published barriers of 12 compound contacts on Si and Ge, half of them sputtered nitrides and most with one reading, it was 0.30 eV off (root mean square). The difference between two contacts was 0.36 eV off, which is worse than the 0.26 eV of predicting none, and had the right sign in only 7 of 18 pairs that differ by 0.2 eV or more. Three of the nitrides, including the worst miss, had an amorphous layer at the interface, which the calculation lacks, but it fails without them too. SiGe and interface energies are unchecked. So these values are this method's, and aren't known to be a real contact's.", "properties": {}}, "known_limit": "In the comparison with measurements, six of the seven contacts on Ge whose electron barriers were calculated under 0.35 eV measure 0.49 to 0.60 eV. So a low calculated electron barrier on Ge, or a high one for holes, is probably not a real contact's.", "notes": ["every interface is clean and at 0 K; the search lets the outer 3 to 4 Å of each crystal mix, which for a reactive metal can take up most or all of the contact, as that may be only 11 Å thick", "the search is short and can miss the lowest arrangement, and the barriers have no image lowering or band bending", "the k-mesh is shifted to leave out the zone's centre, so states at a band's very edge aren't sampled; a negative barrier means that the Fermi level lies in the band, and its size is rough", "VASP supplied the band edges' small steps from the k-mesh to the true extrema, and the spin–orbit shift"], "caution": "Some of these results are doubtful; see the notes after them.", "electron_barrier_eV": 0.51, "hole_barrier_eV": 0.15, "hse06_band_gap_eV": 0.65, "interface_energy_J_per_m2": 0.62, "interface_energy_with_no_reservoir_J_per_m2": 1.04, "values_are": "means over the cells", "cells_without_a_result": 0, "barrier_standard_error_eV": 0.1, "barrier_standard_error_is": "from the 0.14 eV by which such a contact's cells usually scatter", "chemical_potentials_against_the_elements_eV": {"Ge": 0.0, "Hf": -1.7, "Ir": -0.57}, "cells": [{"contact_face": "(100)", "contact_strains_percent": [1.8, 1.8], "area_angstrom2": 64.4, "formula": "Ge72Hf16Ir40", "electron_barrier_eV": 0.53, "hole_barrier_eV": 0.12, "interface_energy_J_per_m2": 0.44, "k_mesh": [4, 4, 1], "largest_force_eV_per_angstrom": 0.028, "relaxation_settled": true, "thickest_mixed_layer_angstrom": 0.0, "contact_atoms": 56, "contact_atoms_over_3.6_angstrom_from_the_semiconductors": 40, "structure_from_the_learned_potential": {"lattice_angstrom": [[8.027, 0.0, 0.0], [0.0, 8.027, 0.0], [-4.04, -2.024, 39.485]], "species": ["Ir", "Ir", "Ir", "Ir", "Ir", "Ir", "Ir", "Ir", "Hf", "Hf", "Hf", "Hf", "Ir", "Ir", "Ir", "Ir", "Ge", "Ge", "Ge", "Ge", "Ge", "Ge", "Ge", "Ge", "Ge", "Ge", "Ge", "Ge", "Ge", "Ge", "Ge", "Ge", "Ge", "Ge", "Ge", "Ge", "Ge", "Ge", "Ge", "Ge", "Ge", "Ge", "Ge", "Ge", "Ge", "Ge", "Ge", "Ge", "Ge", "Ge", "Ge", "Ge", "Ge", "Ge", "Ge", "Ge", "Ge", "Ge", "Ge", "Ge", "Ge", "Ge", "Ge", "Ge", "Ge", "Ge", "Ge", "Ge", "Ge", "Ge", "Ge", "Ge", "Ge", "Ge", "Ge", "Ge", "Ge", "Ge", "Ge", "Ge", "Ge", "Ge", "Ge", "Ge", "Ge", "Ge", "Ge", "Ge", "Ir", "Ir", "Ir", "Ir", "Hf", "Hf", "Hf", "Hf", "Ir", "Ir", "Ir", "Ir", "Ir", "Ir", "Ir", "Ir", "Hf", "Hf", "Hf", "Hf", "Ir", "Ir", "Ir", "Ir", "Ir", "Ir", "Ir", "Ir", "Ir", "Ir", "Ir", "Ir", "Hf", "Hf", "Hf", "Hf", "Ir", "Ir", "Ir", "Ir"], "cartesian_positions_angstrom": [[6.03, 6.033, -16.542], [2.017, 2.019, -16.542], [4.026, 4.024, -16.541], [6.03, 2.019, -16.542], [2.017, 6.033, -16.542], [8.039, 8.037, -16.541], [8.039, 4.024, -16.54], [4.026, 8.037, -16.54], [4.022, 2.018, -14.719], [8.036, 6.031, -14.719], [8.037, 2.017, -14.719], [4.024, 6.03, -14.719], [6.031, 4.023, -14.563], [6.031, 8.036, -14.563], [2.017, 4.023, -14.563], [2.018, 8.036, -14.563], [4.024, 8.035, -12.846], [8.037, 4.022, -12.845], [8.037, 8.035, -12.845], [4.024, 4.022, -12.845], [8.039, 2.015, -11.379], [4.026, 2.015, -11.379], [8.039, 6.029, -11.378], [4.026, 6.029, -11.378], [6.032, 2.014, -9.97], [2.019, 2.014, -9.969], [6.032, 6.028, -9.968], [2.018, 6.027, -9.968], [6.026, 4.019, -8.541], [2.012, 4.019, -8.541], [6.026, 8.034, -8.54], [2.013, 8.034, -8.54], [8.031, 4.019, -7.111], [4.018, 4.019, -7.111], [8.031, 8.03, -7.111], [4.018, 0.004, -7.111], [4.014, 6.024, -5.684], [4.014, 2.011, -5.685], [0.001, 6.024, -5.684], [0.001, 2.01, -5.686], [6.02, 2.007, -4.257], [6.02, 6.02, -4.257], [2.007, 2.007, -4.257], [2.007, 6.02, -4.257], [6.02, 4.013, -2.838], [6.02, 8.027, -2.838], [2.007, 4.013, -2.838], [2.007, 8.027, -2.838], [0.0, 0.0, -1.419], [0.0, 4.013, -1.419], [4.013, 0.0, -1.419], [4.013, 4.013, -1.419], [0.0, 2.007, 0.0], [0.0, 6.02, 0.0], [4.013, 2.007, 0.0], [4.013, 6.02, 0.0], [2.007, 6.02, 1.419], [2.007, 2.007, 1.419], [6.02, 6.02, 1.419], [6.02, 2.007, 1.419], [2.007, 8.027, 2.838], [2.007, 4.013, 2.838], [6.02, 8.027, 2.838], [6.02, 4.013, 2.838], [4.013, 4.013, 4.257], [4.013, 0.0, 4.257], [8.027, 4.013, 4.257], [8.027, 0.0, 4.257], [4.009, 6.02, 5.684], [4.009, 2.006, 5.684], [8.023, 6.02, 5.686], [8.023, 2.006, 5.686], [2.002, 6.016, 7.112], [6.014, 2.002, 7.112], [2.002, 2.002, 7.112], [6.014, 6.015, 7.112], [2.0, 4.008, 8.541], [2.0, 8.022, 8.541], [6.014, 8.021, 8.541], [6.014, 4.008, 8.541], [4.005, 8.018, 9.95], [8.019, 4.004, 9.951], [4.005, 4.004, 9.951], [-0.008, 8.018, 9.951], [8.012, 1.997, 11.417], [8.012, 6.01, 11.417], [3.998, 1.997, 11.417], [3.998, 6.01, 11.417], [1.991, 1.996, 13.137], [6.004, 6.009, 13.137], [1.991, 6.009, 13.137], [6.004, 1.996, 13.137], [8.01, 4.004, 13.286], [8.01, 8.017, 13.286], [3.998, 8.017, 13.286], [3.997, 4.004, 13.286], [8.012, 6.011, 15.109], [3.999, 1.998, 15.109], [3.999, 6.011, 15.109], [8.012, 1.998, 15.109], [1.991, 8.019, 15.111], [1.991, 4.005, 15.111], [6.005, 4.005, 15.111], [6.005, 8.019, 15.111], [3.994, 4.007, 17.099], [3.994, 8.021, 17.099], [8.008, 4.007, 17.099], [8.008, 8.021, 17.099], [6.004, 6.011, 17.071], [6.004, 1.998, 17.071], [1.99, 6.011, 17.071], [1.99, 1.998, 17.071], [6.004, 4.006, 19.027], [6.004, 8.02, 19.027], [1.99, 4.006, 19.027], [1.99, 8.02, 19.027], [4.0, 6.013, 19.027], [4.0, 2.0, 19.026], [8.013, 6.013, 19.026], [8.013, 2.0, 19.027], [3.994, 4.008, 20.954], [3.994, 8.022, 20.954], [8.007, 4.009, 20.954], [8.008, 8.022, 20.954], [6.003, 6.012, 20.988], [6.003, 1.999, 20.988], [1.99, 6.012, 20.988], [1.99, 1.999, 20.988]]}, "structure_relaxed_in_r2scan": {"lattice_angstrom": [[8.027, 0.0, 0.0], [0.0, 8.027, 0.0], [-4.039, -2.018, 39.425]], "species": ["Ir", "Ir", "Ir", "Ir", "Ir", "Ir", "Ir", "Ir", "Hf", "Hf", "Hf", "Hf", "Ir", "Ir", "Ir", "Ir", "Ge", "Ge", "Ge", "Ge", "Ge", "Ge", "Ge", "Ge", "Ge", "Ge", "Ge", "Ge", "Ge", "Ge", "Ge", "Ge", "Ge", "Ge", "Ge", "Ge", "Ge", "Ge", "Ge", "Ge", "Ge", "Ge", "Ge", "Ge", "Ge", "Ge", "Ge", "Ge", "Ge", "Ge", "Ge", "Ge", "Ge", "Ge", "Ge", "Ge", "Ge", "Ge", "Ge", "Ge", "Ge", "Ge", "Ge", "Ge", "Ge", "Ge", "Ge", "Ge", "Ge", "Ge", "Ge", "Ge", "Ge", "Ge", "Ge", "Ge", "Ge", "Ge", "Ge", "Ge", "Ge", "Ge", "Ge", "Ge", "Ge", "Ge", "Ge", "Ge", "Ir", "Ir", "Ir", "Ir", "Hf", "Hf", "Hf", "Hf", "Ir", "Ir", "Ir", "Ir", "Ir", "Ir", "Ir", "Ir", "Hf", "Hf", "Hf", "Hf", "Ir", "Ir", "Ir", "Ir", "Ir", "Ir", "Ir", "Ir", "Ir", "Ir", "Ir", "Ir", "Hf", "Hf", "Hf", "Hf", "Ir", "Ir", "Ir", "Ir"], "cartesian_positions_angstrom": [[6.032, 6.026, -16.518], [2.018, 2.013, -16.518], [4.024, 4.02, -16.537], [6.032, 2.013, -16.519], [2.018, 6.026, -16.519], [8.038, 8.033, -16.537], [8.038, 4.02, -16.537], [4.025, 8.033, -16.537], [4.025, 2.013, -14.721], [8.039, 6.026, -14.721], [8.039, 2.013, -14.721], [4.025, 6.027, -14.721], [6.032, 4.02, -14.58], [6.032, 8.033, -14.58], [2.018, 4.02, -14.58], [2.018, 8.033, -14.58], [4.023, 8.033, -12.855], [8.036, 4.02, -12.855], [8.036, 8.033, -12.855], [4.023, 4.02, -12.855], [8.036, 2.012, -11.392], [4.023, 2.012, -11.392], [8.036, 6.026, -11.391], [4.023, 6.026, -11.391], [6.029, 2.01, -9.973], [2.015, 2.01, -9.973], [6.029, 6.024, -9.971], [2.016, 6.024, -9.97], [6.025, 4.015, -8.542], [2.012, 4.015, -8.542], [6.025, 8.031, -8.542], [2.012, 8.031, -8.542], [8.031, 4.016, -7.115], [4.018, 4.017, -7.115], [8.031, 8.028, -7.115], [4.017, 0.001, -7.114], [4.014, 6.021, -5.686], [4.014, 2.008, -5.688], [0.001, 6.021, -5.686], [0.001, 2.008, -5.688], [6.02, 2.007, -4.257], [6.02, 6.02, -4.257], [2.007, 2.007, -4.257], [2.007, 6.02, -4.257], [6.02, 4.013, -2.838], [6.02, 8.027, -2.838], [2.007, 4.013, -2.838], [2.007, 8.027, -2.838], [0.0, 0.0, -1.419], [0.0, 4.013, -1.419], [4.013, 0.0, -1.419], [4.013, 4.013, -1.419], [0.0, 2.007, 0.0], [0.0, 6.02, 0.0], [4.013, 2.007, 0.0], [4.013, 6.02, 0.0], [2.007, 6.02, 1.419], [2.007, 2.007, 1.419], [6.02, 6.02, 1.419], [6.02, 2.007, 1.419], [2.007, 8.027, 2.838], [2.007, 4.013, 2.838], [6.02, 8.027, 2.838], [6.02, 4.013, 2.838], [4.013, 4.013, 4.257], [4.013, 0.0, 4.257], [8.027, 4.013, 4.257], [8.027, 0.0, 4.257], [4.009, 6.019, 5.687], [4.009, 2.006, 5.687], [8.023, 6.019, 5.688], [8.023, 2.006, 5.688], [2.002, 6.018, 7.117], [6.014, 2.005, 7.117], [2.002, 2.005, 7.117], [6.014, 6.018, 7.117], [1.999, 4.011, 8.548], [1.999, 8.024, 8.548], [6.013, 8.024, 8.548], [6.013, 4.011, 8.548], [4.005, 8.023, 9.969], [8.018, 4.009, 9.97], [4.005, 4.009, 9.969], [-0.009, 8.023, 9.97], [8.016, 2.002, 11.435], [8.016, 6.016, 11.435], [4.002, 2.002, 11.435], [4.002, 6.016, 11.435], [1.994, 2.002, 13.163], [6.007, 6.015, 13.163], [1.994, 6.015, 13.163], [6.007, 2.002, 13.163], [8.013, 4.008, 13.302], [8.013, 8.022, 13.302], [4.0, 8.022, 13.302], [4.0, 4.008, 13.302], [8.013, 6.015, 15.12], [3.999, 2.002, 15.12], [3.999, 6.015, 15.12], [8.013, 2.002, 15.12], [1.993, 8.022, 15.102], [1.993, 4.008, 15.102], [6.006, 4.008, 15.102], [6.006, 8.022, 15.102], [4.0, 4.008, 17.084], [4.0, 8.022, 17.084], [8.013, 4.008, 17.084], [8.013, 8.022, 17.084], [6.006, 6.015, 17.067], [6.006, 2.002, 17.067], [1.993, 6.015, 17.067], [1.993, 2.002, 17.067], [6.006, 4.009, 19.006], [6.006, 8.022, 19.005], [1.992, 4.009, 19.005], [1.992, 8.022, 19.006], [3.998, 6.015, 19.005], [3.998, 2.002, 19.006], [8.012, 6.015, 19.006], [8.012, 2.002, 19.005], [3.999, 4.009, 20.926], [3.999, 8.022, 20.926], [8.013, 4.008, 20.926], [8.012, 8.022, 20.926], [6.006, 6.015, 20.944], [6.006, 2.002, 20.944], [1.992, 6.015, 20.944], [1.992, 2.002, 20.944]]}}, {"contact_face": "(100)", "contact_strains_percent": [1.8, 1.8], "area_angstrom2": 80.5, "formula": "Ge79Hf16Ir53", "electron_barrier_eV": 0.48, "hole_barrier_eV": 0.17, "interface_energy_J_per_m2": 0.79, "depth_of_the_deepest_atom_whose_bonding_differs_from_the_bulks_angstrom": 4.2, "k_mesh": [4, 4, 1], "largest_force_eV_per_angstrom": 0.091, "relaxation_settled": true, "thickest_mixed_layer_angstrom": 1.7, "contact_atoms": 69, "contact_atoms_over_3.6_angstrom_from_the_semiconductors": 33, "structure_from_the_learned_potential": {"lattice_angstrom": [[4.013, 8.027, 0.0], [-8.027, 4.013, 0.0], [-3.738, 1.661, 35.006]], "species": ["Ir", "Hf", "Hf", "Ir", "Ir", "Hf", "Ir", "Ir", "Hf", "Hf", "Ir", "Ir", "Ge", "Ir", "Ir", "Ir", "Ge", "Ge", "Ir", "Ir", "Ir", "Ge", "Hf", "Ge", "Ge", "Ge", "Ge", "Ge", "Ge", "Ge", "Ge", "Ge", "Ge", "Ge", "Ge", "Ge", "Ge", "Ge", "Ge", "Ge", "Ge", "Ge", "Ge", "Ge", "Ge", "Ge", "Ge", "Ge", "Ge", "Ge", "Ge", "Ge", "Ge", "Ge", "Ge", "Ge", "Ge", "Ge", "Ge", "Ge", "Ge", "Ge", "Ge", "Ge", "Ge", "Ge", "Ge", "Ge", "Ge", "Ge", "Ge", "Ge", "Ge", "Ge", "Ge", "Ge", "Ge", "Ge", "Ge", "Ge", "Ge", "Ge", "Ge", "Ge", "Ge", "Ge", "Ge", "Ge", "Ge", "Ge", "Ge", "Ge", "Ge", "Ge", "Ge", "Ge", "Ge", "Ge", "Ir", "Ir", "Ir", "Ir", "Ir", "Ir", "Ir", "Ir", "Ir", "Ir", "Ir", "Hf", "Ir", "Hf", "Ir", "Hf", "Hf", "Ir", "Hf", "Ir", "Ir", "Ir", "Ir", "Ir", "Ir", "Ir", "Ir", "Ir", "Ir", "Ir", "Hf", "Hf", "Hf", "Hf", "Hf", "Ir", "Ir", "Ir", "Ir", "Ir", "Ir", "Ir", "Ir", "Ir", "Ir", "Ir", "Ir", "Ir", "Ir", "Ir"], "cartesian_positions_angstrom": [[-1.462, 8.52, -14.372], [0.56, 2.336, -14.369], [-5.169, 3.21, -14.382], [-4.705, 6.051, -14.256], [0.945, 5.249, -14.227], [-1.884, 5.681, -14.208], [-3.906, 11.624, -14.163], [-2.295, 2.88, -14.154], [-4.267, 8.807, -14.183], [1.314, 8.035, -14.132], [-6.041, 7.694, -12.313], [-6.238, 4.939, -12.316], [-3.611, 3.974, -12.26], [-2.59, 10.096, -12.226], [2.625, 6.374, -12.202], [-1.041, 1.263, -12.206], [-0.588, 3.702, -12.243], [-1.737, 7.705, -12.151], [0.134, 9.626, -11.987], [-0.024, 5.976, -11.735], [-3.836, 6.276, -11.679], [-3.815, 11.736, -10.762], [-4.076, 8.648, -10.515], [-2.233, 1.853, -10.127], [-5.733, 6.061, -10.134], [-1.929, 5.936, -10.047], [-1.384, 9.996, -10.014], [1.553, 6.181, -9.922], [-2.042, 3.902, -8.648], [-5.937, 4.028, -8.624], [1.95, 4.035, -8.567], [-1.931, 7.969, -8.546], [1.937, 8.083, -8.449], [-4.001, 8.063, -7.142], [-0.065, 3.959, -7.158], [-7.985, 4.003, -7.161], [-3.978, 4.024, -7.119], [-0.021, 8.038, -7.015], [-0.009, 10.069, -5.655], [-4.004, 6.036, -5.706], [-4.008, 10.052, -5.69], [0.008, 1.975, -5.694], [-0.01, 5.975, -5.687], [2.007, 6.02, -4.257], [-2.007, 2.007, -4.257], [-2.007, 6.02, -4.257], [-2.007, 10.033, -4.257], [-6.02, 6.02, -4.257], [2.007, 8.027, -2.838], [-2.007, 4.013, -2.838], [-2.007, 8.027, -2.838], [-6.02, 4.013, -2.838], [-6.02, 8.027, -2.838], [-4.013, 8.027, -1.419], [0.0, 0.0, -1.419], [0.0, 4.013, -1.419], [0.0, 8.027, -1.419], [-4.013, 4.013, -1.419], [-4.013, 10.033, 0.0], [0.0, 2.007, 0.0], [0.0, 6.02, 0.0], [0.0, 10.033, 0.0], [-4.013, 6.02, 0.0], [-2.007, 6.02, 1.419], [-2.007, 10.033, 1.419], [-6.02, 6.02, 1.419], [2.007, 6.02, 1.419], [-2.007, 2.007, 1.419], [-2.007, 8.027, 2.838], [-6.02, 4.013, 2.838], [-6.02, 8.027, 2.838], [2.007, 8.027, 2.838], [-2.007, 4.013, 2.838], [0.0, 4.013, 4.257], [0.0, 8.027, 4.257], [-4.013, 4.013, 4.257], [-4.013, 8.027, 4.257], [0.0, 0.0, 4.257], [0.003, 6.07, 5.763], [0.004, 9.983, 5.714], [-4.049, 6.048, 5.71], [-4.023, 10.035, 5.661], [-0.022, 1.974, 5.754], [-1.772, 3.893, 7.385], [-2.05, 9.339, 6.947], [-2.082, 6.748, 7.031], [2.067, 6.657, 7.034], [1.959, 9.266, 7.186], [-6.014, 5.968, 7.222], [-0.386, 3.885, 9.481], [-3.177, 4.016, 9.478], [-6.02, 4.508, 9.356], [-5.646, 7.316, 9.388], [0.389, 9.071, 9.419], [-2.375, 9.702, 9.4], [-0.836, 0.967, 9.491], [2.533, 6.152, 9.438], [-2.563, 6.801, 9.491], [-4.016, 8.503, 10.814], [-3.624, 11.298, 10.869], [-4.404, 5.697, 10.901], [-4.795, 2.865, 10.928], [0.799, 2.095, 10.976], [-2.009, 2.483, 11.09], [-1.201, 8.099, 11.054], [1.199, 4.891, 11.051], [-1.604, 5.273, 11.136], [1.607, 7.715, 11.09], [-6.021, 4.485, 12.934], [-2.424, 9.708, 12.997], [2.832, 6.081, 12.966], [-5.611, 7.309, 13.006], [-2.831, 6.918, 12.982], [0.004, 6.498, 13.05], [-0.792, 0.859, 13.045], [0.389, 9.32, 13.001], [-3.235, 4.106, 13.052], [-0.395, 3.668, 13.019], [-1.618, 5.292, 14.937], [-4.015, 8.508, 14.936], [1.61, 7.704, 14.939], [-4.835, 2.885, 14.935], [0.824, 2.08, 14.934], [1.223, 4.888, 14.939], [-1.224, 8.11, 14.93], [-3.593, 11.308, 14.933], [-2.009, 2.484, 14.949], [-4.426, 5.704, 14.934], [-0.02, 6.503, 16.866], [-2.408, 9.685, 16.887], [-0.78, 0.877, 16.871], [-3.238, 4.103, 16.888], [-5.617, 7.31, 16.89], [-0.396, 3.687, 16.88], [-2.821, 6.883, 16.9], [2.818, 6.112, 16.89], [0.385, 9.303, 16.886], [-6.009, 4.495, 16.896], [-1.581, 5.3, 18.822], [-4.013, 8.51, 18.871], [1.556, 7.714, 18.798], [-4.856, 2.853, 18.861], [0.823, 2.11, 18.877], [1.216, 4.9, 18.854], [-1.21, 8.092, 18.893], [-3.546, 11.323, 18.828], [-2.016, 2.474, 18.776], [-4.438, 5.722, 18.893]]}, "structure_relaxed_in_r2scan": {"lattice_angstrom": [[4.013, 8.027, 0.0], [-8.027, 4.013, 0.0], [-3.715, 1.662, 34.934]], "species": ["Ir", "Hf", "Hf", "Ir", "Ir", "Hf", "Ir", "Ir", "Hf", "Hf", "Ir", "Ir", "Ge", "Ir", "Ir", "Ir", "Ge", "Ge", "Ir", "Ir", "Ir", "Ge", "Hf", "Ge", "Ge", "Ge", "Ge", "Ge", "Ge", "Ge", "Ge", "Ge", "Ge", "Ge", "Ge", "Ge", "Ge", "Ge", "Ge", "Ge", "Ge", "Ge", "Ge", "Ge", "Ge", "Ge", "Ge", "Ge", "Ge", "Ge", "Ge", "Ge", "Ge", "Ge", "Ge", "Ge", "Ge", "Ge", "Ge", "Ge", "Ge", "Ge", "Ge", "Ge", "Ge", "Ge", "Ge", "Ge", "Ge", "Ge", "Ge", "Ge", "Ge", "Ge", "Ge", "Ge", "Ge", "Ge", "Ge", "Ge", "Ge", "Ge", "Ge", "Ge", "Ge", "Ge", "Ge", "Ge", "Ge", "Ge", "Ge", "Ge", "Ge", "Ge", "Ge", "Ge", "Ge", "Ge", "Ir", "Ir", "Ir", "Ir", "Ir", "Ir", "Ir", "Ir", "Ir", "Ir", "Ir", "Hf", "Ir", "Hf", "Ir", "Hf", "Hf", "Ir", "Hf", "Ir", "Ir", "Ir", "Ir", "Ir", "Ir", "Ir", "Ir", "Ir", "Ir", "Ir", "Hf", "Hf", "Hf", "Hf", "Hf", "Ir", "Ir", "Ir", "Ir", "Ir", "Ir", "Ir", "Ir", "Ir", "Ir", "Ir", "Ir", "Ir", "Ir", "Ir"], "cartesian_positions_angstrom": [[-1.485, 8.521, -14.336], [0.536, 2.338, -14.343], [-5.179, 3.216, -14.343], [-4.739, 6.036, -14.235], [0.914, 5.236, -14.2], [-1.91, 5.654, -14.196], [-3.914, 11.627, -14.129], [-2.317, 2.87, -14.135], [-4.292, 8.802, -14.176], [1.306, 8.039, -14.105], [-6.026, 7.693, -12.289], [-6.264, 4.944, -12.312], [-3.608, 3.987, -12.234], [-2.624, 10.07, -12.204], [2.591, 6.366, -12.215], [-1.078, 1.281, -12.188], [-0.578, 3.719, -12.274], [-1.74, 7.688, -12.144], [0.089, 9.659, -11.98], [-0.041, 5.98, -11.724], [-3.819, 6.277, -11.677], [-3.854, 11.737, -10.846], [-4.113, 8.632, -10.533], [-2.259, 1.873, -10.13], [-5.66, 5.977, -10.087], [-1.926, 5.936, -10.025], [-1.432, 9.996, -9.991], [1.542, 6.171, -9.918], [-2.046, 3.906, -8.634], [-5.885, 4.011, -8.556], [1.939, 3.999, -8.578], [-1.927, 7.959, -8.53], [1.934, 8.09, -8.457], [-4.01, 8.058, -7.15], [-0.069, 3.967, -7.145], [-7.988, 4.018, -7.167], [-3.956, 4.012, -7.067], [-0.009, 8.04, -6.995], [-0.004, 10.057, -5.633], [-4.002, 6.036, -5.695], [-4.009, 10.056, -5.703], [0.01, 1.983, -5.689], [-0.008, 5.978, -5.68], [2.007, 6.02, -4.257], [-2.007, 2.007, -4.257], [-2.007, 6.02, -4.257], [-2.007, 10.033, -4.257], [-6.02, 6.02, -4.257], [2.007, 8.027, -2.838], [-2.007, 4.013, -2.838], [-2.007, 8.027, -2.838], [-6.02, 4.013, -2.838], [-6.02, 8.027, -2.838], [-4.013, 8.027, -1.419], [0.0, 0.0, -1.419], [0.0, 4.013, -1.419], [0.0, 8.027, -1.419], [-4.013, 4.013, -1.419], [-4.013, 10.033, 0.0], [0.0, 2.007, 0.0], [0.0, 6.02, 0.0], [0.0, 10.033, 0.0], [-4.013, 6.02, 0.0], [-2.007, 6.02, 1.419], [-2.007, 10.033, 1.419], [-6.02, 6.02, 1.419], [2.007, 6.02, 1.419], [-2.007, 2.007, 1.419], [-2.007, 8.027, 2.838], [-6.02, 4.013, 2.838], [-6.02, 8.027, 2.838], [2.007, 8.027, 2.838], [-2.007, 4.013, 2.838], [0.0, 4.013, 4.257], [0.0, 8.027, 4.257], [-4.013, 4.013, 4.257], [-4.013, 8.027, 4.257], [0.0, 0.0, 4.257], [-0.012, 6.068, 5.787], [0.054, 9.994, 5.73], [-4.036, 6.042, 5.715], [-3.998, 10.036, 5.656], [-0.034, 1.982, 5.772], [-1.79, 3.887, 7.294], [-2.019, 9.385, 6.959], [-2.09, 6.827, 7.028], [2.079, 6.576, 7.027], [1.988, 9.131, 7.197], [-6.003, 5.975, 7.239], [-0.404, 3.896, 9.479], [-3.139, 3.99, 9.467], [-6.018, 4.519, 9.374], [-5.655, 7.314, 9.383], [0.394, 9.088, 9.455], [-2.361, 9.684, 9.395], [-0.863, 1.001, 9.49], [2.53, 6.156, 9.44], [-2.541, 6.789, 9.482], [-4.012, 8.5, 10.779], [-3.628, 11.304, 10.817], [-4.389, 5.69, 10.877], [-4.801, 2.872, 10.906], [0.805, 2.099, 10.97], [-1.999, 2.492, 11.104], [-1.204, 8.096, 11.055], [1.204, 4.888, 11.043], [-1.599, 5.278, 11.133], [1.607, 7.708, 11.088], [-6.017, 4.492, 12.9], [-2.416, 9.708, 12.975], [2.83, 6.076, 12.948], [-5.609, 7.305, 12.986], [-2.831, 6.915, 12.965], [0.01, 6.494, 13.024], [-0.786, 0.843, 13.02], [0.39, 9.323, 12.984], [-3.234, 4.109, 13.03], [-0.393, 3.666, 13.003], [-1.614, 5.298, 14.918], [-4.012, 8.509, 14.917], [1.615, 7.697, 14.916], [-4.833, 2.874, 14.918], [0.83, 2.081, 14.916], [1.226, 4.886, 14.919], [-1.224, 8.108, 14.913], [-3.596, 11.309, 14.91], [-2.007, 2.477, 14.914], [-4.43, 5.697, 14.915], [-0.009, 6.496, 16.846], [-2.41, 9.693, 16.858], [-0.784, 0.878, 16.842], [-3.226, 4.091, 16.852], [-5.605, 7.305, 16.865], [-0.386, 3.688, 16.835], [-2.818, 6.887, 16.863], [2.822, 6.106, 16.849], [0.388, 9.294, 16.845], [-6.014, 4.491, 16.853], [-1.585, 5.289, 18.782], [-4.011, 8.509, 18.844], [1.578, 7.713, 18.766], [-4.852, 2.853, 18.811], [0.819, 2.104, 18.827], [1.23, 4.887, 18.816], [-1.224, 8.088, 18.836], [-3.554, 11.332, 18.793], [-2.016, 2.473, 18.75], [-4.431, 5.71, 18.833]]}}], "notes_on_the_results": {"notes": ["in 1 of its 2 cells the two crystals have mixed, so the interface isn't abrupt: the barrier there is that of the mixed layer found, and not of the contact's own crystal and face, and the interface energy includes the heat of that reaction, as far as this thin cell and short search let it go", "the search could add or remove atoms at the chemical potentials given, as if from a reservoir, and the interface energy includes what that gained; had the two crystals been their only source, with pure elements left over, the same cells would give 1.04 J/m², or less if those elements reacted in turn"]}, "run_times": ["structure search with the learned potential PET-MAD, 3 runs (120 to 148 atoms): 477 to 571 s each on 16 vCPUs (Intel Xeon).", "r²SCAN relaxation in our DFT code, 2 runs (128 to 148 atoms): 179 to 214 s each on 16 vCPUs (AMD EPYC).", "r²SCAN single point in our DFT code (128 atoms): 860 s on 16 vCPUs (AMD EPYC).", "r²SCAN single point in our DFT code (148 atoms): 221 s on 60 vCPUs (AMD EPYC)."]}